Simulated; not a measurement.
{"formula": "Ru2Si3", "space_group": "Pbcn", "property": "relaxed structure and ground state", "method": {"name": "B3LYP", "program": "dft", "in_general": "The crystal is relaxed with density functional theory in a plane-wave PAW code, using B3LYP, a hybrid functional that was fitted to molecules, with a fifth of exact exchange, with spin. DFT starts from a learned potential's guess (PET-MAD or PET-OMat) where that lies near the starting structure, and from the starting structure too where the guess goes far. A few collinear magnetic orders are tried wherever a moment survives, and the relaxation keeps the starting symmetry unless such an order lowers it. All this is at 0 K, for perfectly ordered crystals, without zero-point energy, spin–orbit coupling, a Hubbard U or long-range dispersion forces. Here r²SCAN relaxes each crystal first and searches its magnetic orders. B3LYP then relaxes it again on a coarser k-mesh, and its energy is corrected to the usual mesh by the change that r²SCAN shows between the two. In HSE06, where we tested it, that leaves an error of about 2 meV per atom in an insulator, and up to 20 in a metal. Where both functionals give a crystal no moments and a gap of over 0.15 eV, and r²SCAN shows that the coarser mesh displaces its structure, that is corrected in the same way."}, "structure": {"cell": {"a": 11.197, "b": 8.994, "c": 5.593}, "sites": [["Ru", "4c", 0, 0.039, 0.25], ["Ru", "4c", 0, 0.5758, 0.25], ["Ru", "8d", 0.2448, 0.1879, 0.2409], ["Si", "8d", 0.0745, 0.2071, 0.9458], ["Si", "8d", 0.1309, 0.3947, 0.4012], ["Si", "8d", 0.1792, 0.064, 0.5907]], "relaxed_in": "B3LYP", "starting_structure": "a calculated one from the Materials Project", "before_relaxation": {"space_group": "Pbcn", "cell": {"a": 11.091, "b": 8.951, "c": 5.543}, "sites": [["Ru", "4c", 0, 0.0399, 0.25], ["Ru", "4c", 0, 0.5762, 0.25], ["Ru", "8d", 0.2456, 0.1878, 0.2369], ["Si", "8d", 0.0741, 0.2056, 0.9418], ["Si", "8d", 0.1321, 0.3962, 0.3963], ["Si", "8d", 0.1797, 0.0628, 0.5868]]}}, "values": {"volume_Å3_per_atom": 14.08, "density_g_per_cm3": 6.76, "formation_energy_eV_per_atom": -0.58, "band_gap_eV": 1.45, "least_direct_gap_eV": 1.45, "magnetic_order": "none"}, "notes_on_the_results": {"notes": ["Relaxed Ru₂Si₃: space group Pbcn, 40 atoms in the primitive cell, 14.08 Å³ per atom, 6.76 g/cm³", "Neighbours: Ru1 has 8 Si at 2.38 to 2.78 Å and 4 Ru (2 at 2.88 and 2 at 3.05 Å). Ru2 has 6 Si (2 at 2.35, 2 at 2.39 and 2 at 2.45 Å) and 4 Ru (2 at 3.03 and 2 at 3.11 Å). Ru3 has 7 Si at 2.37 to 2.53 Å and 4 Ru (2 at 3.01, 1 at 3.03 and 1 at 3.05 Å). Si1 has 5 Ru at 2.39 to 2.61 Å and 3 Si (1 at 2.64, 1 at 2.75 and 1 at 2.82 Å). Si2 has 4 Ru at 2.35 to 2.47 Å and 2 Si at 2.77 and 2.82 Å. Si3 has 5 Ru at 2.37 to 2.78 Å and 4 Si (1 at 2.64, 1 at 2.77 and 2 at 2.82 Å).", "Formation energy: −0.580 eV per atom, from hcp Ru (space group P6_3/mmc) and Si (space group Fd-3m).", "Magnetism: no moments. No lower state with moments came from a search in r²SCAN, or from a start with high spins in B3LYP.", "r²SCAN had relaxed the crystal to 13.72 Å³ per atom.", "Band gap (B3LYP): 1.45 eV, direct, at Γ. On this structure r²SCAN's gap is 0.62 eV, and direct."]}, "run_times": {"this_calculation": ["The learned potential PET-MAD, first guess at the structure, which DFT may not use (40 atoms): 13 s on 4 vCPUs (AMD EPYC).", "r²SCAN single point, 2 runs (40 atoms): 30 s (16 k-points, spin-polarised) and 52 s (18 k-points) on 4 vCPUs.", "r²SCAN single point, 3 runs (40 atoms): from 12 s (90 k-points) to 18 s (96 k-points) on 16 vCPUs (AMD EPYC), summing to 45 s.", "r²SCAN relaxation (40 atoms, 32 k-points, 5 steps): 21 s on 16 vCPUs (AMD EPYC).", "B3LYP single point (40 atoms, 18 k-points): 40 s on 16 vCPUs (AMD EPYC).", "B3LYP single point, 2 runs (40 atoms): 49 s (45 k-points) and 60 s (18 k-points, spin-polarised) on 32 vCPUs (AMD EPYC).", "B3LYP single point (40 atoms, 18 k-points, spin-polarised): 3.6 min on 32 vCPUs (AMD EPYC).", "B3LYP relaxation (40 atoms, 18 k-points, 6 steps): 3.0 min on 16 vCPUs (AMD EPYC).", "r²SCAN single point with band energies, 2 runs (40 atoms, 54 k-points): 22 s (bands at 4 k-points) and 32 s (bands at 69 k-points) on 16 vCPUs.", "B3LYP single point with band energies (40 atoms, 45 k-points, bands at 1 k-point): 3.5 min on 32 vCPUs (AMD EPYC).", "Together these used 6.4 vCPU-hours."]}}